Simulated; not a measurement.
{"property": "core-level binding energies and their shifts (XPS)", "surface": "hydroxylated α-Al₂O₃(0001), with 15.3 bridging OH per nm²", "species": "What this step leaves on the surface.", "step": "Later ligand exchange, on hydroxylated α-Al₂O₃(0001), with 15.3 bridging OH per nm²: first ZnEt₂ binds at O–H and loses Et as C₂H₆; and in this step the grafted group loses Et as C₂H₆ to another O–H", "equation": "O–H* + O–ZnEt* → (O)₂Zn* + C₂H₆", "notation": "A star marks what is bound to the surface. The atoms before a grafted atom count the surface's hydrogens that its ligands have taken, and it may be bonded to more. Et is ethyl.", "molecules": ["ZnEt₂, diethylzinc (DEZ)", "C₂H₆, ethane"], "structure_from": "r²SCAN+rVV10 in our DFT code relaxed it, after a search with a learned potential. In that functional the step's energy is +0.38 eV, where a negative one is downhill. That doesn't show that the step occurs, and the product may have lower forms.", "series": ["Core levels after a step on several surfaces: first ZnEt₂ binds at X–H and loses Et as C₂H₆; and in this step the grafted group loses Et as C₂H₆ to another X–H, changing the surface", "Core levels after a step on hydroxylated α-Al₂O₃(0001), with 15.3 bridging OH per nm²: ZnEt₂ loses one Et after another, the first as it arrives from the gas, changing the number of ligands already lost"], "slab": "The slab was cut from the bulk crystal, with 4 Al–O₃–Al layers, of which the lowest is held. Each outer Al was replaced by three H. Its back is bare and relaxed. Here its cell has 49 Al, 84 O, 19 H and Zn in all, on 1.37 nm², which makes 0.73 of the added species per nm².", "definition": "A binding energy is the energy that takes one electron out of that atom's core shell, with the other electrons relaxed and the nuclei held, as in the main line of an X-ray photoelectron spectrum (XPS). It counts from the clean face's vacuum level, with the substrate's own lines held where they are on the clean face, as spectra are aligned in practice. A measured spectrum counts from the sample's Fermi level, and so lies several eV lower, so it's the distances between the lines here, the substrate's included, that compare with one. A shift is this line less the other, so that a positive one is a higher binding energy. Its initial-state part is the change in the depth of the shell's Kohn–Sham level without a hole, and its final-state part is the rest, which is negative where the hole is better screened. Satellites, multiplets and vibrations are left out.", "method": "Plane-wave PAW DFT in VASP 6.6.1, in r²SCAN, HSE06 and PBEsol, all on that one structure, with a cutoff of 450 eV, real-space projectors, Gaussian smearing of 0.05 eV, the Γ point, and the Coulomb kernel cut off across the vacuum. The PAW files are Al_GW, O, H and Zn. Each energy is the difference of two self-consistent total energies, with and without the hole (ΔSCF). The hole is spherical and has no spin, and the rest of the core is frozen. The runs have no spin. The electron leaves the slab. Our own classical correction turns the thin slab, with a hole in every cell, into a thick solid with one hole. It treats the hole as a charge in a layered dielectric (after Komsa and Pasquarello, Phys. Rev. Lett. 110, 095505, 2013), whose permittivity is the slab's own answer to a field in r²SCAN. With a hole the bands' fillings are held, with few or no empty bands, so VASP's warnings of too few bands and of their order are expected. The energy is minimised until a step gains under 3 meV, or for at most 16 steps (twice, if those still gain over 30), in PBEsol from the ground state's orbitals, and then in each other functional from the last one's. That aims at the state which grows out of the ground state, though where the hole pulls an empty level down, electrons can drift into it. Charges are Bader's, from critic2, and count the hole's own. They're only a rough guide to a shift, since a hole makes its atom's basin swell, and the border between two atoms of one element moves easily. So a species' gain of Bader electrons overstates what the hole draws from the slab, most of all where its atom is bonded to the surface. A bond here is a distance within about 0.4 Å of the sum of two covalent radii.", "scale": "The calculation gives only differences, so each functional is made to match one measured line of each element, which no shift depends on: Zn 2p3/2 at 1021.8 eV from the Fermi level in zinc (as given by the X-Ray Data Booklet), with HSE06 made to match r²SCAN on ZnMe2 gas instead; O 1s at 539.9 eV in H2O gas (as given by Ozaki et al., 2016); Al 2p3/2 at 72.7 eV from the Fermi level in aluminium (as given by Preobrajenski et al., 2021), with HSE06 made to match r²SCAN on AlCl3 gas instead. ", "known_errors": "Our lab check was on OH, water and small molecules on oxides, half of them on TiO₂. r²SCAN missed 14 measured shifts between two lines of one element in one sample by 0.30 eV on average, or 11% of their mean size (HSE06 by 0.31 eV and PBEsol by 0.29 eV), and by 1.1 at most, and had the right sign in 14 of the 14 of 0.2 eV or more. It missed 4 distances between lines of unlike elements by 0.34 eV on average, or 0.16% (HSE06 by 0.26 eV and PBEsol by 0.53 eV), and by 0.5 at most. That met our own marks. It had no case like this one, with such a species on this sort of substrate, so these values' errors may be larger. The scale of Zn and Al is set in a metallic crystal, and carries over to other materials less well. On such scales r²SCAN's binding energies of gases were off from measurements by -0.1 to +0.1 eV for Sn, -1.2 to -0.3 eV for Ti, -1.1 to -0.3 eV for Cr, +0.3 to +0.4 eV for Fe and +0.2 to +0.9 eV for Co (at most 0.3%), and no other element was tested. A distance between such a line and another element's has that error too, and shifts between like compounds should be surer. On the molecules by which we chose the PAW files, r²SCAN's shifts differed on average from those of all-electron PySCF, whose whole core relaxes, by 0.14 eV for Zn (6%; 3 molecules; 0.29 eV in the final-state part alone), 0.03 eV for O (2%; 8 molecules; 0.05 eV in the final-state part alone) and 0.15 eV for Al (6%; 6 molecules; 0.09 eV in the final-state part alone). In tests on a few insulators and semiconductors, a line moved by 0.03 eV on average and 0.16 at most with the holes twice as far apart, at the same coverage (21 holes, in PBEsol); by 0.03 eV on average and 0.10 at most with a thicker slab (9 holes, in PBEsol); by 0.01 eV on average and 0.08 at most with a finer k-mesh (15 holes, in PBEsol); by 0.03 eV on average and 0.13 at most with a cutoff of 600 eV and exact projectors (9 holes, in r²SCAN). Between our thin slabs of one compound, the distance of the substrate's own lines from each other varies by up to about 0.4 eV (0.7 in SrTiO₃). No shift of a surface species from a free molecule was checked against measurements, and such a one also has the error of the face's vacuum level. The lines are for this coverage, and include the field of the species in the other cells. In three PBEsol tests outside metals, a quarter of the coverage moved a line by 0.14 to 0.37 eV, or 14 to 27% of the species' change to the vacuum level. A line also depends on its structure: bonds 0.02 Å shorter moved one molecule's Hf 4f by 0.22 eV.", "substrate": {"about": "Its own lines are of a hole on one atom near the clean slab's middle, which is only 4 Å under its outermost atoms, moved by their initial-state shifts to the mean of that element's atoms there.", "binding_energy_eV": {"Al 2p3/2": {"r²SCAN": 77.52, "HSE06": 77.42, "PBEsol": 77.28}, "O 1s": {"r²SCAN": 534.24, "HSE06": 534.16, "PBEsol": 534.34}}, "standard_deviation_of_those_atoms'_levels_in_r²SCAN_eV": {"Al": 0.13, "O": 0.04}, "electronic_permittivity_in_the_slab's_middle_in_r²SCAN": 3.1, "change_of_the_vacuum_level_from_the_clean_face's_in_r²SCAN_eV": 0.09}, "lines": [{"line": "Zn 2p3/2", "atom": "Zn1", "which_is": "Zn, bonded to 3 O of the surface", "atoms_like_it_with_itself": 1, "bond_lengths_ang": {"surface O": [1.79, 1.81, 1.93]}, "height_over_the_clean_face's_outermost_heavy_atom_ang": 0.3, "binding_energy_eV": {"r²SCAN": 1025.78, "HSE06": 1025.85, "PBEsol": 1025.72}, "shifts": [{"from": "free ZnEt2's Zn bonded to 2 C", "eV": {"r²SCAN": -2.64, "HSE06": -2.56, "PBEsol": -2.65}, "initial-state_part_in_r²SCAN_eV": -2.12, "final-state_part_in_r²SCAN_eV": -0.52}], "in_r²SCAN": {"bader_charge_without_and_with_the_hole_e": [1.25, 1.87], "species'_gain_of_bader_electrons_with_the_hole": 0.38, "correction_for_the_hole's_images_already_included_eV": 2.16}}, {"line": "O 1s", "atom": "O2", "which_is": "surface O bonded to H and 2 Al, and to Zn of the species", "atoms_like_it_with_itself": 1, "bond_lengths_ang": {"H": [0.96], "Al": [1.87, 2.07], "species Zn": [1.93]}, "height_over_the_clean_face's_outermost_heavy_atom_ang": 0.1, "binding_energy_eV": {"r²SCAN": 537.01, "HSE06": 536.96, "PBEsol": 536.98}, "shifts": [{"from": "the substrate's own line", "eV": {"r²SCAN": 2.77, "HSE06": 2.81, "PBEsol": 2.64}, "initial-state_part_in_r²SCAN_eV": 2.09, "final-state_part_in_r²SCAN_eV": 0.68}], "in_r²SCAN": {"bader_charge_without_and_with_the_hole_e": [-1.44, -0.89], "correction_for_the_hole's_images_already_included_eV": 2.15}}, {"line": "O 1s", "atom": "O3", "which_is": "surface O bonded to 2 Al, and to Zn of the species", "atoms_like_it_with_itself": 2, "bond_lengths_ang": {"Al": [1.76, 1.87], "species Zn": [1.79]}, "height_over_the_clean_face's_outermost_heavy_atom_ang": 0.0, "binding_energy_eV": {"r²SCAN": 533.74, "HSE06": 533.66, "PBEsol": 533.92}, "shifts": [{"from": "the substrate's own line", "eV": {"r²SCAN": -0.5, "HSE06": -0.49, "PBEsol": -0.42}, "initial-state_part_in_r²SCAN_eV": -0.66, "final-state_part_in_r²SCAN_eV": 0.16}], "in_r²SCAN": {"bader_charge_without_and_with_the_hole_e": [-1.48, -0.86], "range_of_the_like_atoms'_initial-state_shifts_from_this_one_eV": [0.0, 0.26], "correction_for_the_hole's_images_already_included_eV": 2.14}}], "agreement_of_the_functionals": {"shifts_whose_sign_they_agree_on": 3, "shifts_whose_sign_they_disagree_on": 0, "their_mean_span": "0.11 eV, or 6% of the shifts' mean size"}, "clean_face's_top_atoms'_binding_energies_in_r²SCAN_eV": ["O bonded to H and 2 Al, 0.0 Å deep: 535.89", "O bonded to 4 Al, 2.2 Å deep: 534.48"], "structure": {"about": "In Å, with z along the outward normal. The atoms with lines are numbered, and the rest of the species and the slab's nearest atoms follow.", "cell_ang": [[12.576, 0.0, 0.0], [-6.288, 10.891, 0.0], [0.0, 0.0, 18.0]], "atoms": ["Zn1 0.00 0.00 0.00", "O2 -0.35 1.89 -0.20", "O3 1.70 -0.51 -0.24", "H -0.29 2.49 0.55", "Al 2.69 0.63 -1.15", "O -1.49 -1.00 -0.22", "Al 1.80 -1.93 -1.45", "Al -1.88 2.25 -1.21", "Al 0.92 2.76 -1.57", "H 0.84 -2.64 0.58", "O 3.18 -2.54 -0.27", "O 0.67 4.20 -0.28", "O 2.96 -0.79 -2.45", "H 3.89 -1.88 -0.19", "O -0.70 3.18 -2.42", "O 2.25 2.19 -0.30", "H 1.19 3.91 0.47", "O 0.58 -2.90 -0.31", "O 4.26 0.20 -0.36", "O -2.25 3.76 -0.28", "H -2.69 0.85 0.57", "O -1.52 0.78 -2.39", "O 1.26 1.14 -2.41", "O -2.99 1.11 -0.31", "H -1.53 4.42 -0.28", "O 0.18 -1.49 -2.40", "Al -0.97 -2.45 -1.15"]}, "run_times": ["the ground state of a slab in VASP, in PBEsol and then r²SCAN and then HSE06, with its answer to a field (153 atoms): 1,372 s on 16 vCPUs (AMD EPYC).", "a core hole of a slab in VASP, in PBEsol and then r²SCAN and then HSE06, 3 runs (153 atoms): 541 to 1,000 s each on 16 vCPUs (AMD EPYC, Intel Xeon)."]}